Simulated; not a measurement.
{"formula": "Cu6NbO8", "space_group": "F222", "property": "a calculation that gave no result", "of": {"calculation": "magnetocrystalline anisotropy", "settings": {"functional": "r2SCAN", "self-consistent": false}}, "method": {"name": "magnetocrystalline anisotropy, for the crystal as relaxed in r²SCAN+U (U = 3 eV on Cu)", "program": "dft"}, "notes": ["The remaining notes are on the crystal's structure and ground state.", "r²SCAN+U can choose the wrong magnetic order, or give one to a crystal that really has none."], "caution": "The crystal's structure or ground state is in some doubt; see the notes after the results.", "structure": {"cell": {"a": 8.988, "b": 9.192, "c": 9.232}, "sites": [["Cu", "8e", 0.2802, 0, 0], ["Cu", "8f", 0, 0.2471, 0], ["Cu", "8g", 0, 0, 0.2253], ["Nb", "4c", 0.25, 0.25, 0.25], ["O", "16k", 0.0952, 0.1195, 0.366], ["O", "16k", 0.1312, 0.1137, 0.1011]], "relaxed_in": "r²SCAN+U (U = 3 eV on Cu)", "starting_structure": "a calculated one from the Alexandria database"}, "ground_state": {"method": "r²SCAN+U", "program": "dft", "energy_above_hull_meV_per_atom": 138, "magnetic_order": "ferrimagnetic", "kind_of_order_is_decided_in_this_method": false}, "notes_on_the_results": {"notes": ["The anisotropy is not settled, since the spins' response to spin–orbit coupling comes out unstable. An unstable response may be the method's fault, or the calculated collinear order may be no minimum.", "The remaining notes are on the crystal's structure and ground state.", "The crystal's relaxation began in space group Fm-3m with 15 atoms in the primitive cell, and didn't keep that symmetry.", "The magnetic order is undecided, since the lowest states are too close to rank with confidence.", "The crystal comes out as a metal with its U, which suits insulators: a U favours moments, and an order of charges or orbitals that would open a gap can be missed."]}, "run_times": {"this_calculation": ["r²SCAN single point with force-theorem magnetic anisotropy, stopped by an error, 3 runs (15 atoms, 6×6×6 k-mesh, spin-polarised): 84 s to 2.8 min each on 16 vCPUs (AMD EPYC), summing to 5.7 min."]}}